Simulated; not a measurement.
{"formula": "La4CoGa", "space_group": "C2/c", "property": "orbital make-up of the electronic states", "method": {"name": "r²SCAN, with Löwdin's projections of the states", "program": "our DFT code", "known_error": "In our tests on 61 crystals, our DFT code and VASP agreed within 0.05 eV on a centre and 1 point on a share nine times in ten, but another choice of orbitals often changes a share by 10 to 60% of itself, and typically moves a centre by 0.1 eV, or by 0.3 for an early metal's d and 0.7 for a metal's p."}, "notes": ["Our DFT code projects the states on free atoms' orbitals, made orthogonal by Löwdin's method, and our own script averages over energy, so counts and shares are approximate.", "A shell's centre is the mean energy of the middle 80% of its filled states, over all its element's atoms, and its marks are the means around their 10% and 90% points. Its count includes its share of the bonds, so a formally empty shell has one too.", "Energies are from the Fermi level, and states are counted down to −12 eV, or −17 for La 5d, Ga 4s and Ga 4p. A shell may have gaps between its marks, so its centre is a mean and needn't be a level. Weight in a distant band can pull a mark far out, and the centre too.", "Densities of states are of both spins, and are converged to about 5%, except beside narrow peaks and in dips. Those at the Fermi level are averaged over about 0.1 eV, so beside a steep edge they take in its tail.", "The rest of the states lies in shells that aren't named, such as most elements' outer s, or in no orbital, as between the atoms. Most metals' empty p shells aren't projected on, so their neighbours' counts and shares take in part of that weight.", "The d shell of La is wide enough to take in part of the neighbours' states, so its weight in the filled states and at the Fermi level can be too high.", "The f shell of La is empty in the free atom, so its count is mixed in from other states, and its weight in the filled states and at the Fermi level depends much on the projection.", "The remaining notes are on the crystal's structure and ground state.", "r²SCAN puts the magnetic metals Cr, Fe and Co too low in energy beside many of their compounds, so one that has been made can seem unstable, most of all where that element is among its competing phases.", "r²SCAN can give a metal moments that are too large, or that the real one lacks, and can choose the wrong order."], "values": {"filled_shells": {"La 5d": {"electrons_per_atom": 2.3, "centre_eV": -1.37, "lower_mark_eV": -3.5, "upper_mark_eV": -0.3}, "La 4f": {"electrons_per_atom": 0.2, "centre_eV": -1.09, "lower_mark_eV": -2.4, "upper_mark_eV": -0.2}, "Co 3d": {"electrons_per_atom": 7.9, "centre_eV": -1.76, "lower_mark_eV": -2.4, "upper_mark_eV": -0.9}, "Ga 4s": {"electrons_per_atom": 1.2, "centre_eV": -5.8, "lower_mark_eV": -6.0, "upper_mark_eV": -4.8}, "Ga 4p": {"electrons_per_atom": 2.1, "centre_eV": -1.2, "lower_mark_eV": -2.3, "upper_mark_eV": -0.4}}, "states_at_the_fermi_level_per_eV_per_atom": 0.9, "mean_states_per_eV_per_atom_in_ranges_from_the_fermi_level": {"−1.5 to 0 eV": 1.21, "−0.3 to 0 eV": 0.81, "0 to 0.3 eV": 0.84, "0 to 1.5 eV": 1.29}, "shares_at_the_fermi_level_percent": {"La 5d": 61, "Co 3d": 11, "Ga 4p": 9, "La 4f": 6, "Ga 4s": 1, "the rest": 12}, "states_at_the_fermi_level_per_eV_per_atom_of_its_element": {"La 5d": 0.82, "La 4f": 0.087, "Co 3d": 0.61, "Ga 4s": 0.038, "Ga 4p": 0.47}}, "structure": {"cell": {"a": 8.966, "b": 14.313, "c": 6.35, "beta": 120.17}, "sites": [["La", "8f", 0.1202, 0.187, 0.0847], ["La", "8f", 0.2298, 0.4385, 0.3292], ["Co", "4e", 0, 0.0086, 0.25], ["Ga", "4e", 0, 0.6243, 0.25]], "relaxed_in": "r²SCAN", "starting_structure": "a calculated one from the Alexandria database"}, "ground_state": {"method": "r²SCAN", "program": "our DFT code", "energy_above_hull_meV_per_atom": 57, "magnetic_order": "ferromagnetic"}, "notes_on_the_results": {"notes": ["Within 1.5 eV of the Fermi level the density of states, per eV and atom and averaged over about 0.1 eV, is highest (1.73) at +1.35 eV. Within 1.5 eV of the Fermi level it is lowest (0.76) at −0.20 eV."]}, "run_times": {"this_property": ["Our DFT code, r²SCAN single point with density of states (12 atoms, 6×6×6 k-mesh, 12×12×12 k-mesh for the density of states, spin-polarised): 4.4 min on 16 vCPUs (AMD EPYC)."]}}